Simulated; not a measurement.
{"formula": "CuAg2Zn5", "space_group": "I4/mmm", "property": "relaxed structure and formation energy", "method": {"name": "r²SCAN", "program": "dft", "known_error": "On alloys and other crystals with few anions or none in our tests, it missed measured formation enthalpies by 0.05 eV per atom and volumes by 1.5% on average. Its competing phases and elements may have used any of our builds. Put on one zero, their energies agreed within 0.13 meV per atom in nine of ten, but about one magnetic run in fifty ended in another state."}, "notes": ["A learned potential took the relaxation's first steps, and DFT finished it. No distortion of lower symmetry was looked for, except any that an order of spins or orbitals brings, so the crystal may be unstable against one.", "The hull is built from a list of measured and predicted phases of these elements, in the same method. Most of those were relaxed by a learned potential and then loosely by DFT, which in a few left the potential's cell as it was.", "In our tests the cohesive energies of 22 transition metals missed by 0.4 eV per atom on average, and a compound carries its elements' errors in proportion.", "The states at the Fermi level are averaged over about 0.1 eV.", "A label such as Zn1 counts that element's sites, in the structure's order.", "The formation energy is relative to fcc Cu, fcc Ag and hcp Zn.", "Our list of phases has no other structure of this formula, so none was compared."], "values": {"formation_energy_eV_per_atom": -0.041, "energy_above_hull_meV_per_atom": 34, "cohesive_energy_eV_per_atom": 2.17, "band_gap_eV": 0.0, "states_at_fermi_level_per_eV_per_atom": 0.21, "unenhanced_sommerfeld_coefficient_mJ_per_K2_per_mol_of_atoms": 0.5, "density_g_per_cm3": 8.77, "volume_Å3_per_atom": 14.35, "magnetic_order": "none", "dimensions_of_bonding": 3, "is_polar": false, "nearest_neighbours_Å": {"Cu–Zn": 2.59, "Zn–Zn": 2.59, "Ag–Zn": 2.74}, "neighbours": {"Cu": "12 Zn (8 at 2.59 and 4 at 2.87 Å) [distorted cuboctahedron]", "Ag": "8 Zn (4 at 2.74 and 4 at 2.79 Å) and 4 Ag at 2.87 Å [cuboctahedron]", "Zn1": "8 Zn at 2.59 Å and 4 Cu at 2.87 Å [distorted cuboctahedron]", "Zn2": "2 Cu at 2.59 Å, 6 Zn (2 at 2.59 and 4 at 2.87 Å) and 4 Ag (2 at 2.74 and 2 at 2.79 Å)"}, "shortest_distances_of_other_pairs_Å": {"Cu–Ag": 3.45}, "lowest_mixture_of_other_formulas": [{"formula": "Cu17Zn35", "space_group": "P1", "share_of_atoms": 0.382, "formation_energy_eV_per_atom": -0.115, "structure_is_from": "the Materials Project"}, {"formula": "Ag6Zn7", "space_group": "R-3m", "share_of_atoms": 0.344, "formation_energy_eV_per_atom": -0.052, "structure_is_from": "Alexandria"}, {"formula": "AgZn2", "space_group": "Fd-3m", "share_of_atoms": 0.274, "formation_energy_eV_per_atom": -0.048, "structure_is_by_analogy": true}], "energy_above_that_mixture_meV_per_atom": 34}, "structure": {"cell": {"a": 4.064, "c": 13.908}, "sites": [["Cu", "2a", 0, 0, 0], ["Ag", "4e", 0, 0, 0.2478], ["Zn", "2b", 0, 0, 0.5], ["Zn", "8g", 0, 0.5, 0.1151]], "relaxed_in": "r²SCAN", "before_relaxation": {"source": "a calculated one from the Alexandria database", "space_group": "I4/mmm", "cell": {"a": 4.114, "c": 14.28}, "sites": [["Cu", "2a", 0, 0, 0], ["Ag", "4e", 0, 0, 0.2481], ["Zn", "2b", 0, 0, 0.5], ["Zn", "8g", 0, 0.5, 0.1158]]}}, "notes_on_the_results": {"notes": ["No lower state came from starting with parallel spins."]}, "run_times": {"relaxation_and_ground_state": ["The learned potential PET-MAD, first guess at the structure, which DFT may not use (8 atoms): 11 s on 4 vCPUs (AMD EPYC).", "r²SCAN single point, 5 runs (8 atoms): from 5 s (288 k-points, light settings) to 10 s (288 k-points, spin-polarised, light settings) on 4 vCPUs, summing to 40 s.", "r²SCAN relaxation (8 atoms, 400 k-points, 5 steps): 14 s on 4 vCPUs (AMD EPYC).", "r²SCAN relaxation (8 atoms, 800 k-points, 8 steps): 14 s on 16 vCPUs (AMD EPYC).", "r²SCAN single point with band energies (8 atoms, 400 k-points, bands at 172 k-points): 20 s on 4 vCPUs (AMD EPYC).", "Together these used 9.4 vCPU-minutes."]}}